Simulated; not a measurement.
{"formula": "SrZnIn3", "space_group": "I4mm", "property": "optical response and colour of a metal", "method": {"name": "r²SCAN", "program": "dft", "known_error": "In our tests on 21 metals, its reflectance near 633 nm missed the measured one by 4 percentage points in the median, but by 19 to 28 in copper, TiN and AuAl₂, and in an earlier test by 38 in VN."}, "notes": ["The spectrum is that of independent particles, without local fields or spin–orbit coupling. The free electrons' damping isn't calculated, but taken as 0.1 eV. The transitions between bands are smeared by 0.1 eV, and their lifetimes, which would smooth peaks and dips, are left out.", "A reflectance is a flat surface's at normal incidence, and the colour is that of its mirror reflection in daylight. They and ε are means over polarisations. The film is free-standing and has that mean ε, and the sunlight is AM1.5G. The sphere is far smaller than the wavelength, and a value for a range is a mean over photon energy. The dip is the lowest clear local minimum from 390 to 750 nm, and its place is only rough.", "The lowest plasmon is taken as the first energy at which ε₁ rises through zero with an ε₂ under 2, or under 5 if that zero is sharp. The strongest peak of energy loss can lie far higher. Over 8 eV ε₁ often grazes zero, so the plasmon can be many eV wide, and another zero could have counted. Its energy hasn't been tested against measurement."], "caution": "The crystal's structure or ground state is in some doubt; see the notes after the results.", "values": {"unscreened_plasma_energy_of_free_electrons_eV": 4.84, "least_unscreened_plasma_energy_over_polarisations_eV": 2.87, "polarisation_of_plasmon_and_onset": "across c", "lowest_plasmon_eV": 11.11, "interband_onset_eV": null, "reflectance_percent": {"450 nm": 67, "550 nm": 58, "633 nm": 60, "650 nm": 61}, "permittivity_at_633_nm": {"ε1": -3.5, "ε2": 24}, "dip_in_reflectance": {"wavelength_nm": 580, "reflectance_percent": 58}, "interband_ε2": {"0.5 eV": 23, "0.75 eV": 20, "1 eV": 21, "1.25 eV": 23, "1.5 eV": 37, "2 eV": 23, "3 eV": 16, "5 eV": 3.6}, "plasmonic_quality_−ε1/ε2_at_633_nm": 0.14, "colour_CIELAB": {"L*": 81, "a*": 3, "b*": -7, "C*": 8}, "sunlight_absorbed_by_an_opaque_piece_percent": 37, "daylight_through_a_10_nm_film_percent": 17, "width_of_hyperbolic_range_eV": 0.17, "absorption_of_a_small_sphere_in_water_um2_per_um3": {"400 to 700 nm": 11, "700 to 1350 nm": 4.4}, "mean_interband_ε2_from_800_to_2500_nm": 24}, "structure": {"cell": {"a": 4.626, "c": 12.11}, "sites": [["Sr", "2a", 0, 0, 0], ["Zn", "2a", 0, 0, 0.3922], ["In", "2a", 0, 0, 0.6086], ["In", "4b", 0, 0.5, 0.2638]], "relaxed_in": "r²SCAN", "starting_structure": "a calculated one from the Materials Project"}, "ground_state": {"method": "r²SCAN", "program": "dft", "energy_above_hull_meV_per_atom": 0, "magnetic_order": "none"}, "notes_on_the_results": {"notes": ["The free electrons' plasma energy is 4.84 eV (5.6 across c and 2.9 along c). The plasmon is given for light polarised across c, where the crystal conducts best. That polarisation's ε₁ first rises through zero at 1.22 eV, but with an ε₂ of 15 that is too damped to count as a plasmon. The lowest zero that is sharp, or has little loss, is the plasmon at 11.11 eV.", "Up to 8 eV, the mean ε₂ of the transitions between bands has a local peak of 40 at 1.6 eV. For light polarised across c, the ε₂ of the transitions between bands is already over 1 at 0.3 eV, the lowest energy that is looked at, so no onset is given. A clear window, in which it stays under 1 just above the plasmon, is looked for only where the plasmon lies under 5 eV.", "At 633 nm, by axis, ε is −6.2 + 22i across c and 2.1 + 29i along c. Depending on the polarisation, it reflects 61% across c and 58% along c, a contrast of 3 points.", "Between 0.5 and 5 eV, a small sphere of it in water absorbs with its most prominent peak at 1.20 eV, where its cross-section for each volume is 6.2 μm² per μm³ and ε is −1.3 + 15i for the polarisation that absorbs most. By 5 eV that cross-section has risen further, to 110. The sphere's plasmon needs ε₁ near −3.5 and a small ε₂.", "From 0.75 eV to 0.92 eV the crystal is hyperbolic: ε₁ is negative for one polarisation and positive for another, and in both larger in size than ε₂. The loss matters least at 0.79 eV, where ε is −35 + 28i across c and 22 + 17i along c. Its lower end is set by the positive ε₁, and just beyond it ε is 18 + 18i along c. Its upper end is set by the negative ε₁, and just beyond it ε is −22 + 22i across c.", "The remaining notes are on the crystal's structure and ground state.", "Learned potentials relaxed some other structures of this formula and put them higher, and DFT didn't calculate them, so one may still be lower."]}, "run_times": {"this_property": ["r²SCAN single point with independent-particle optics (5 atoms, 512 k-points, 42 empty bands, k·p interpolation between the k-points): 4.6 min on 4 vCPUs (AMD EPYC)."]}}